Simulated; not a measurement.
{"formula": "YCu4ZnGa2", "space_group": "R-3m", "property": "Bader charges", "method": {"name": "r²SCAN, with Bader's analysis of the density", "program": "our DFT code", "known_error": "In our tests on over 100 crystals, our DFT code's and VASP's mean charges of an element differed by 0.01 e in the median, and by about 0.3 e at most, in perchlorates, where our DFT code's match a calculation with all the electrons."}, "notes": ["Sites are numbered by element in the order of the structure's list, and are given only where an element's atoms differ by 0.05 e or more.", "A Bader charge is not an oxidation state: in a salt it's usually smaller, and in an alloy it also counts how the atoms share the space.", "Our own script averages the atoms' charges, and gives any maximum of the density on a bond between two like atoms of a non-metal or metalloid to those atoms.", "Electrons between the atoms, as in an electride, count as an atom's unless the density has a maximum there."], "values": {"mean_charges_e": {"Y": 1.69, "Cu": -0.42, "Zn": 0.17, "Ga": -0.09}, "charges_of_unlike_sites_e": {"Cu1": -0.14, "Cu2": -0.7}, "mean_basin_volumes_Å3": {"Y": 15.9, "Cu": 15.2, "Zn": 12.1, "Ga": 16.4}}, "structure": {"cell": {"a": 4.115, "c": 24.87}, "sites": [["Y", "3a", 0, 0, 0], ["Cu", "6c", 0, 0, 0.1333], ["Cu", "6c", 0, 0, 0.4043], ["Zn", "3b", 0, 0, 0.5], ["Ga", "6c", 0, 0, 0.2454]], "relaxed_in": "r²SCAN", "starting_structure": "a calculated one from the Alexandria database"}, "ground_state": {"method": "r²SCAN", "program": "our DFT code", "energy_above_hull_meV_per_atom": 101, "magnetic_order": "none"}, "run_times": {"this_property": ["Our DFT code, r²SCAN single point with Bader charges (8 atoms, 722 k-points): 38 s on 4 vCPUs (Intel Xeon)."]}}